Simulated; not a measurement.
{"formula": "RbK2Mn2F7", "space_group": "I4/mmm", "property": "effective masses", "method": {"name": "r²SCAN+U without spin–orbit coupling or phonons, as the bare bands' conductivity masses, averaged over each edge's carriers at 300 K", "program": "The DFT code and BoltzTraP2 26.3.1"}, "notes": ["A carrier's mass is the harmonic mean over directions.", "The distance to the next band is the least at one k-point, among the states within 0.1 eV of the edge.", "The masses are averaged over magnetic domains.", "The moments are held in their order, which a real crystal may have lost at 300 K. Another order, even of nearly the same energy, can halve or double a heavy mass.", "Values are capped at 50 mₑ. A heavier mass is only rough, and the interpolation's noise can make it far too light.", "These masses can depend strongly on the U, and with the same U two codes differed by a quarter in one of our tests. Real carriers in such a crystal may hop as small polarons, which are left out.", "The remaining notes are on the crystal's structure and ground state.", "In our tests on five chlorides and bromides, the gap in r²SCAN with a U was up to 1.5 eV too narrow. We have tested no fluoride, whose gap may be several eV too narrow.", "r²SCAN+U can choose the wrong magnetic order, or give one to a crystal that really has none."], "caution": "Some of these results are doubtful; see the notes after them.", "structure": {"cell": {"a": 4.213, "c": 21.635}, "sites": [["Rb", "2a", 0, 0, 0], ["K", "4e", 0, 0, 0.1855], ["Mn", "4e", 0, 0, 0.4008], ["F", "2b", 0, 0, 0.5], ["F", "4e", 0, 0, 0.3044], ["F", "8g", 0, 0.5, 0.0986]], "relaxed_in": "r²SCAN+U (U = 1.7 eV on Mn)", "starting_structure": "a calculated one from the Materials Project"}, "values": {"electron_mass_mₑ": 0.54, "electron_masses_by_direction_mₑ": {"in the ab plane": 0.52, "along c": 0.56}, "electron_density_of_states_mass_mₑ": 0.53, "effective_density_of_conduction_states_at_300_K_per_cm3": 9.7e+18, "distance_to_the_next_conduction_band_of_its_spin_eV": 1.34, "hole_mass_mₑ": 38, "hole_masses_by_direction_mₑ": {"in the ab plane": 28, "along c": "over 50"}, "hole_density_of_states_mass_mₑ": 26, "effective_density_of_valence_states_at_300_K_per_cm3": 3.4e+21, "distance_to_the_next_valence_band_of_its_spin_eV": 0.0}, "ground_state": {"method": "r²SCAN+U", "program": "dft", "energy_above_hull_meV_per_atom": 0, "magnetic_order": "antiferromagnetic"}, "notes_on_the_results": {"notes": ["Holes: 28.1 mₑ in the ab plane and 140 along c, with a harmonic mean of 38.4. Their density-of-states mass, with all bands and valleys, is 26.2 mₑ. At the edge's own wavevector, the next band of its spin lies 0.05 eV lower. Among the states within 0.1 eV of the edge, that vertical distance falls to zero.", "The magnetic cell is twice as large as the crystal's primitive cell. That folds the bands, so the next band can be the same one, brought from another wavevector."], "on_the_method": {"known_error": "We have no test on magnets or on bands as narrow as its holes', whose masses depend strongly on the functional and the U, and whose real carriers often hop as small polarons."}}, "run_times": {"this_property": ["r²SCAN+U single point with band energies, 6 runs (24 atoms, 100 k-points, spin-polarised): from 10 s (bands at 1 k-point) to 91 s (bands at 320 k-points) on 16 vCPUs (AMD EPYC), summing to 3.6 min.", "BoltzTraP2, band interpolation and Boltzmann transport (24 atoms, 10 bands, 265 irreducible k-points): 3 s on 4 vCPUs (AMD EPYC).", "Together these used 59 vCPU-minutes."]}}